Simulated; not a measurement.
{"formula": "Hf4CrZn3", "space_group": "P4/mmm", "property": "magnetic ordering temperature, exchange couplings and magnons", "method": {"name": "r²SCAN linear response, with a classical Monte Carlo", "program": "The DFT code and UppASD 6.0.2"}, "notes": ["The spins are turned slightly, with all the electrons free to relax, and the energy is mapped on E = −Σ J e·e over pairs of unit vectors, so a positive J favours parallel spins.", "The Curie–Weiss temperature is much rougher than an ordering temperature, and can have the wrong sign where couplings compete.", "A coupling's neighbours are the number of such pairs that an atom of its first site has, on average.", "An element's sites are numbered as they come in the structure.", "The values leave out spin–orbit coupling.", "The remaining notes are on the crystal's structure and ground state.", "r²SCAN puts the magnetic metals Cr, Fe and Co too low in energy beside many of their compounds, so one that has been made can seem unstable, most of all where that element is among its competing phases.", "r²SCAN can give a metal moments that are too large, or that the real one lacks, and can choose the wrong order."], "caution": "Some of these results are doubtful; see the notes after them.", "values": {"curie_temperature_K": 346, "mean_field_temperature_K": 609, "curie_weiss_temperature_K": 609, "model_keeps_the_order": true, "magnon_bandwidth_meV": 433, "mean_spins_with_what_they_induce_μB": {"Cr": 1.36}, "chief_couplings": [{"pair": "Cr–Cr", "distance_Å": 3.25, "neighbours": 4, "J_meV": 36.9}, {"pair": "Cr–Cr", "distance_Å": 4.6, "neighbours": 4, "J_meV": -0.6}, {"pair": "Cr–Cr", "distance_Å": 9.2, "neighbours": 4, "J_meV": 1.6}, {"pair": "Cr–Cr", "distance_Å": 14.05, "neighbours": 8, "J_meV": 0.09}]}, "structure": {"cell": {"a": 3.253, "c": 13.279}, "sites": [["Hf", "2g", 0, 0, 0.1215], ["Hf", "2g", 0, 0, 0.3743], ["Cr", "1c", 0.5, 0.5, 0], ["Zn", "1d", 0.5, 0.5, 0.5], ["Zn", "2h", 0.5, 0.5, 0.2493]], "relaxed_in": "r²SCAN", "starting_structure": "a calculated one from the Alexandria database"}, "ground_state": {"method": "r²SCAN", "program": "dft", "energy_above_hull_meV_per_atom": 47, "magnetic_order": "ferromagnetic", "kind_of_order_is_decided_in_this_method": false}, "notes_on_the_results": {"notes": ["In this calculation it is a metal. The moment on Hf1 (0.25 μB) counts as induced, and not as a spin. Induced moments are by Hirshfeld's partitioning.", "All of one atom's couplings add up to: Cr +157 meV. The model fades them out between 12 and 24 Å, and each sum is of the faded ones, though the chief couplings are given whole.", "In the model this order is stable against every small turn, so no spiral, canting or other order lies lower.", "In one direction its order has next to no stiffness, since its layers or chains are hardly coupled or since couplings cancel, and a lone layer or chain of such spins never quite orders. So the Monte Carlo's figure is only an estimate: the temperature at which the order spreads across the finite sample that was simulated, or across one of its layers. Whether and where the real crystal orders would depend on its anisotropy and on quantum fluctuations, which are left out.", "The magnons are from linear spin-wave theory without anisotropy, and the stiffness D of ħω = Dq² is 488 meV Å², the geometric mean of three principal values that run from 160 to 860. That is an exchange stiffness A of 1.9 pJ/m. But the long waves depend too much on distant couplings for that to be given as a value. The higher magnons would be broadened by the electrons' spin flips.", "The response is on a k-mesh of 648 points, with a smearing of 0.1 eV.", "A metal's distant couplings converge slowly. In our test on 142 metals of up to 16 atoms, by the force theorem, a k-mesh 1.5 times as fine, with the couplings faded out by 36 Å, changed the mean-field temperature by a median 1%. It changed those stiffnesses and magnon speeds that we would give as values by a median 3%, and one in ten by over 14%, and it reversed the order's stability against small turns in 9 of the metals.", "The remaining notes are on the crystal's structure and ground state.", "The magnetic order is undecided, since the lowest states are too close to rank with confidence."]}, "run_times": {"this_property": ["r²SCAN single point (8 atoms, 98 k-points, spin-polarised, light settings): 12 s on 4 vCPUs (AMD EPYC).", "r²SCAN single point with exchange couplings (8 atoms, 648 k-points, spin-polarised): 5.6 min on 8 vCPUs (Intel Xeon).", "UppASD, classical Heisenberg Monte Carlo temperature scan with the model's ground state and spin waves (1 spin and 209 couplings per cell, supercells of some thousands of spins): 4.2 min on 2 vCPUs (AMD EPYC).", "Together these used 54 vCPU-minutes."]}}